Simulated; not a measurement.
{"formula": "Ba2AgAu", "space_group": "Pmc2_1", "property": "Bader charges", "method": {"name": "r²SCAN, with Bader's analysis of the density", "program": "our DFT code", "known_error": "In our tests on over 100 crystals, our DFT code's and VASP's mean charges of an element differed by 0.01 e in the median, and by about 0.3 e at most, in perchlorates, where our DFT code's match a calculation with all the electrons."}, "notes": ["A Bader charge is not an oxidation state: in a salt it's usually smaller, and in an alloy it also counts how the atoms share the space.", "Our own script averages the atoms' charges, and gives any maximum of the density on a bond between two like atoms of a non-metal or metalloid to those atoms.", "Electrons between the atoms, as in an electride, count as an atom's unless the density has a maximum there.", "The values leave out spin–orbit coupling."], "structure": {"cell": {"a": 4.946, "b": 6.533, "c": 8.59}, "sites": [["Ba", "2a", 0, 0.1124, 0], ["Ba", "2b", 0.5, 0.3784, 0.3652], ["Ag", "2a", 0, 0.3716, 0.6504], ["Au", "2b", 0.5, 0.1287, 0.7204]], "relaxed_in": "r²SCAN", "starting_structure": "a calculated one from the Open Quantum Materials Database"}, "values": {"mean_charges_e": {"Ba": 1.14, "Ag": -0.97, "Au": -1.31}, "mean_basin_volumes_Å3": {"Ba": 32.1, "Ag": 35.8, "Au": 38.8}}, "ground_state": {"method": "r²SCAN", "program": "our DFT code", "energy_above_hull_meV_per_atom": 0, "magnetic_order": "none"}, "run_times": {"this_property": ["Our DFT code, r²SCAN single point with Bader charges (8 atoms, 300 k-points): 59 s on 4 vCPUs (AMD EPYC)."]}}